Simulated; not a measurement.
{"formula": "Ag2Al2TeSe3", "space_group": "C2", "property": "point defect", "of": {"defect": "N on Se's site", "site": ["Se", "2b", 0, 0.7369, 0.5]}, "method": {"name": "DD-RSH-CAM supercell at one k-point, with the atoms held where r²SCAN+rVV10 left them after a search in PBEsol, and corrected for its size", "program": "VASP 6.6.1, with our DFT code for the band gap and the permittivities, and pydefect 0.10.1 for the correction", "known_error": "Four deep acceptors' levels were 0.4 to 1.2 eV deeper than measured."}, "notes": ["The remaining notes are on the crystal's structure and ground state.", "r²SCAN+rVV10 puts Cu's and Ag's filled d levels too high, so such a compound's gap is typically 0.6 to 1.1 eV too narrow, and can close."], "caution": "Some of these results are doubtful; see the notes after them.", "values": {"stable_charges": null, "transition_levels": null}, "structure": {"cell": {"a": 12.573, "b": 6.013, "c": 6.137, "beta": 117.71}, "sites": [["Ag", "4c", 0.133, 0, 0.873], ["Al", "4c", 0.129, 0.5251, 0.3892], ["Te", "2a", 0, 0.2886, 0], ["Se", "2b", 0, 0.7369, 0.5], ["Se", "4c", 0.2495, 0.2697, 0.7107]], "relaxed_in": "r²SCAN+rVV10", "starting_structure": "a calculated one from the Open Quantum Materials Database"}, "ground_state": {"method": "r²SCAN+rVV10", "program": "our DFT code", "energy_above_hull_meV_per_atom": 29, "magnetic_order": "none"}, "notes_on_the_results": {"notes": ["Charges from +1 to −1 were calculated, in a supercell of 48 atoms whose images lie 11.1 Å apart. There, at one mean-value k-point, away from Γ, VASP relaxed nine defect structures with PBEsol, and then, with r²SCAN+rVV10, the best at each charge that the defect held. A relaxation stops, often at its first step in the second functional, once it is predicted to gain under 4 meV more in the first or 8 meV in the second, and that gain is counted. One that runs out of steps may have up to 50 meV left. The size correction (after Kumagai and Oba) uses a static permittivity of 8.4 to 8.9 by axis. Of two sites it is on the one that is lowest at a charge of −1, by 0.06 eV in PBEsol. Its other charges were started only there, and on another site its levels may differ.", "VASP then ran DD-RSH-CAM on three of the defect's structures and on the perfect cell, with the atoms held. Those are the states that were stable in r²SCAN or might become so, and the hybrid hasn't tested any other charge. The valence-band top is the perfect cell's highest level, moved by r²SCAN's step from its k-point to the true top, and the gap of 2.7 eV is DD-RSH-CAM's by our DFT code. These values leave out spin–orbit coupling, which narrows the ground state's gap by 0.06 eV. DD-RSH-CAM's share of exact exchange falls from 100% at short range to 15% at long range, which is the inverse of the crystal's electronic permittivity, and is half way between at 0.4 Å.", "Its levels in DD-RSH-CAM aren't settled, since at a charge of 0 a carrier has a wide orbital, which in so small a cell gains up to 0.3 eV too much by exchange with itself.", "Counting from the valence-band top, the study from r²SCAN+rVV10's energies, in HSE06's gap of 2.2 eV, has (0/−1) at 0.09 eV. That puts (0/−1) 2.10 eV below HSE06's conduction-band bottom.", "These further numbers aren't settled. By DD-RSH-CAM's own states, at +1, 0 and −1, (0/−1) lies 0.36 eV above the valence-band top. The energy of so spread a hole depends on the cell. At its one k-point, the perfect crystal's highest filled level lies 0.15 eV below the valence-band top, and the hole gains up to 0.26 eV by exchange with itself."]}, "run_times": {"this_property": ["Our DFT code, r²SCAN DFPT permittivity and Born charges with their ground state (8 atoms, 75 k-points, 7×7×7 k-mesh for the density and further k-points of its own for the field's response): 63 s on 16 vCPUs (AMD EPYC).", "Our DFT code, RPA@r²SCAN dielectric matrix at one q-point with its ground state (8 atoms, 4 k-points, 857 empty bands, 150 eV screening cutoff): 17 s on 16 vCPUs (AMD EPYC).", "Our DFT code, DD-RSH-CAM single point (8 atoms, 50 k-points): 81 s on 16 vCPUs (AMD EPYC).", "Our DFT code, DD-RSH-CAM's screened stand-in single point with band energies (8 atoms, 50 k-points, bands at 3 k-points): 1.9 min on 16 vCPUs (AMD EPYC).", "Our DFT code, r²SCAN single point, 2 runs (8 atoms): 8 s (50 k-points) and 30 s (200 k-points) on 4 vCPUs.", "Our DFT code, r²SCAN single point with band energies, 2 runs (8 atoms, 50 k-points): 9 s (bands at 5 k-points) and 18 s (bands at 106 k-points) on 4 vCPUs (AMD EPYC).", "Our DFT code, HSE06 single point with band energies (8 atoms, 50 k-points, bands at 3 k-points): 92 s on 16 vCPUs (AMD EPYC).", "Our DFT code, r²SCAN single point with band energies (8 atoms, 5×5×5 k-mesh, bands at 4 k-points): 18 s on 4 vCPUs (AMD EPYC).", "Our DFT code, r²SCAN DFPT Γ-point phonons, permittivity and Born charges with their ground state (8 atoms, 75 k-points, 7×7×7 k-mesh for the density and further k-points of its own for the field's response): 78 s on 16 vCPUs (AMD EPYC).", "pydefect, finite-size charge corrections, 11 runs: 2 to 4 s each on 4 vCPUs (AMD EPYC), summing to 36 s.", "Its runs, timed or not, include those on the perfect crystal, and the semilocal search for the defect's structures."]}}